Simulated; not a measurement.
{"formula": "CaPd3O4", "space_group": "Pm-3n", "property": "surface energy and work function", "of": {"face": "(1 1 1)", "terminations": ["Pd3O4, with Ca at 0.83 Å beneath it as cut", "Ca, with Pd3O4 at 0.83 Å beneath it as cut"]}, "method": {"name": "r²SCAN on a slab", "program": "dft", "known_error": "In our r²SCAN tests, work functions were 0.2 eV too low on average and up to 0.7 (37 faces of 16 crystals), and five elements' mean surface energies within 21% of measurement; compounds' are untested."}, "notes": ["The surface stress is rough: in our test on one face of a metal, it went from 0.8 to 1.9 N/m with the mesh and the thickness.", "The cut breaks 10.4 Ca–O (2.49 Å), 10.4 Pd–O (2.04 Å) and 5.2 Pd–Pd (2.88 Å) bonds per nm², for the two new faces together.", "The slab's two sides differ, so its energy and stress are their means, and any pair of numbers is in the order of the terminations.", "The slab is bare and stoichiometric. A learned potential (PET-OMat) chose its cut and starting positions, from which r²SCAN relaxed it, with its middle held. A reconstruction may have been missed, and no other thickness was tried."], "caution": "The crystal's structure or ground state is in some doubt; see the notes after the results.", "structure": {"cell": {"a": 5.762}, "sites": [["Ca", "2a", 0, 0, 0], ["Pd", "6c", 0.25, 0, 0.5], ["O", "8e", 0.25, 0.25, 0.25]], "relaxed_in": "r²SCAN", "starting_structure": "a measured one from the Crystallography Open Database", "slab": {"atoms": 64, "thickness_A": 13.3, "surface_cell": {"a": 8.15, "b": 8.15, "gamma": 60.0}}}, "values": {"mean_surface_energy_J_per_m2": 1.59, "work_function_eV": [5.09, 3.45], "mean_tensile_surface_stress_averaged_over_directions_N_per_m": 1.1, "outer_atoms_move_out_from_slab_middle_A": [{"Pd": -0.15, "O": -0.11}, {"Ca": -0.29}]}, "ground_state": {"method": "r²SCAN", "program": "dft", "energy_above_hull_meV_per_atom": 0, "magnetic_order": "none"}, "notes_on_the_results": {"notes": ["The remaining notes are on the crystal's structure and ground state.", "The ground state's bands, in r²SCAN, touch or overlap only slightly, and that functional can close a real gap."]}, "run_times": {"this_property": ["The learned potential PET-OMat, first guess at the structure, which DFT may not use (16 atoms): 11 s on 4 vCPUs (Intel Xeon).", "The learned potential PET-OMat, screening and relaxations of candidate slabs, 4 runs (at most 112 atoms): from 50 s (1 face) to 7.7 min (7 faces) on 16 vCPUs (AMD EPYC), summing to 13 min.", "r²SCAN relaxation in a fixed cell, 4 runs (cell with vacuum): from 43 s (48 atoms, 35 k-points, 4 steps) to 64 s (64 atoms, 25 k-points, 7 steps) on 16 vCPUs (AMD EPYC), summing to 3.7 min.", "r²SCAN single point, 4 runs: from 48 s (64 atoms, 49 k-points, cell with vacuum) to 82 s (48 atoms, 70 k-points, cell with vacuum) on 16 vCPUs, summing to 4.2 min.", "r²SCAN single point, 2 runs (16 atoms): 90 s (1,120 k-points) and 2.5 min (980 k-points) on 4 vCPUs.", "r²SCAN single point (48 atoms, 70 k-points, cell with vacuum): 5 s on one H100 GPU.", "Together these used 5.8 vCPU-hours and 5 s of an H100.", "These runs were for 4 cuts of its faces together."]}}